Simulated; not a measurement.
{"formula": "VPt2", "space_group": "Immm", "property": "formation and cohesive energy", "units": {"formation energy": "eV per atom", "cohesive energy": "eV per atom"}, "notes": ["The measured volume is a single paper's, mostly at room temperature, and other papers' can differ from it by 1 or 2%.", "These energies are for 0 K, without zero-point motion, and without spin–orbit coupling unless their method names it.", "The starting structure is a measured one from the Crystallography Open Database, with 3 atoms in the primitive cell.", "Each ground state has the lowest of a few collinear magnetic orders, which needn't be the real crystal's.", "A method without structure_from relaxed the crystal itself. Its time sums all of its runs on this crystal, with any search of magnetic orders. A method with structure_from starts from that ground state, whose runs its time leaves out, and so does one with relaxed_again_from, which then relaxes the crystal by its own method. Runs on elements and free atoms, which many crystals share, are mostly left out too. Machines differ, so like runs' times can differ severalfold. K-points are counted before symmetry."], "calculated": {"learned potentials": [{"method": "MACE-MPA-0 (a learned potential that was trained on PBE), at its own relaxed structure and not DFT's", "program": "UPET 0.3.1; MACE 0.3.16; ASE 3.30", "values": {"formation energy": -0.538}, "vCPU_hours": 0.37, "longest_run": "The learned potentials MACE-MPA-0, PET-MAD, PET-OMat and PET-OMATPES, relaxation in each (16 atoms): 37 s on 4 vCPUs (AMD EPYC)", "time_is_shared_with": ["PET-OMATPES", "PET-OMat"]}, {"method": "PET-OMat (a learned potential that was trained on PBE), at its own relaxed structure and not DFT's", "program": "UPET 0.3.1; MACE 0.3.16; ASE 3.30", "values": {"formation energy": -0.557}, "vCPU_hours": 0.37, "longest_run": "The learned potentials MACE-MPA-0, PET-MAD, PET-OMat and PET-OMATPES, relaxation in each (16 atoms): 37 s on 4 vCPUs (AMD EPYC)", "time_is_shared_with": ["PET-OMATPES", "MACE-MPA-0"]}, {"method": "PET-OMATPES (a learned potential that was trained on r²SCAN), at its own relaxed structure and not DFT's", "program": "UPET 0.3.1; MACE 0.3.16; ASE 3.30", "values": {"formation energy": -0.598}, "vCPU_hours": 0.37, "longest_run": "The learned potentials MACE-MPA-0, PET-MAD, PET-OMat and PET-OMATPES, relaxation in each (16 atoms): 37 s on 4 vCPUs (AMD EPYC)", "time_is_shared_with": ["PET-OMat", "MACE-MPA-0"]}], "the local density approximation": [{"method": "LDA", "program": "our DFT code", "notes": ["Its PAW files were made for PBE, and in tests two programs' LDA formation energies typically differed by 0.01 eV per atom, and by 0.02 in oxides."], "values": {"formation energy": -0.58}, "volume_above_measured_percent": -3.5, "magnetic_order": "none", "vCPU_hours": 0.19, "longest_run": "Our DFT code, LDA single point (6 atoms, 512 k-points, spin-polarised, light settings): 18 s on 4 vCPUs (Intel Xeon)"}], "GGAs": [{"method": "AM05", "program": "VASP 6.6.1", "values": {"formation energy": -0.572}, "volume_above_measured_percent": -2.1, "magnetic_order": "none"}, {"method": "BLYP", "program": "our DFT code", "values": {"formation energy": -0.543}, "volume_above_measured_percent": 7.6, "magnetic_order": "none", "vCPU_hours": 0.26, "longest_run": "Our DFT code, BLYP relaxation (3 atoms, 4,608 k-points, 6 steps): 16 s on 16 vCPUs (Intel Xeon)"}, {"method": "PBE", "program": "VASP 6.6.1", "values": {"formation energy": -0.556}, "volume_above_measured_percent": 2.2, "magnetic_order": "none"}, {"method": "PBE", "program": "our DFT code", "values": {"formation energy": -0.555}, "volume_above_measured_percent": 2.2, "magnetic_order": "none", "vCPU_hours": 0.2, "longest_run": "Our DFT code, PBE single point (6 atoms, 512 k-points, spin-polarised, light settings): 22 s on 4 vCPUs (Intel Xeon)"}, {"method": "PBEsol", "program": "our DFT code", "values": {"formation energy": -0.574}, "volume_above_measured_percent": -1.5, "magnetic_order": "none", "vCPU_hours": 0.18, "longest_run": "Our DFT code, PBEsol single point (6 atoms, 512 k-points, spin-polarised, light settings): 14 s on 4 vCPUs (Intel Xeon)"}, {"method": "PBEsol", "program": "VASP 6.6.1", "values": {"formation energy": -0.576}, "volume_above_measured_percent": -1.5, "magnetic_order": "none"}, {"method": "revPBE", "program": "our DFT code", "values": {"formation energy": -0.552}, "volume_above_measured_percent": 3.5, "magnetic_order": "none", "vCPU_hours": 0.22, "longest_run": "Our DFT code, revPBE single point (6 atoms, 480 k-points, spin-polarised, light settings): 18 s on 4 vCPUs (Intel Xeon)"}, {"method": "RPBE", "program": "our DFT code", "values": {"formation energy": -0.551}, "volume_above_measured_percent": 4.0, "magnetic_order": "none", "vCPU_hours": 0.19, "longest_run": "Our DFT code, RPBE single point (6 atoms, 480 k-points, spin-polarised, light settings): 22 s on 4 vCPUs (Intel Xeon)"}], "GGAs with dispersion forces": [{"method": "BEEF-vdW", "program": "VASP 6.6.1", "values": {"formation energy": -0.51}, "volume_above_measured_percent": 3.5, "magnetic_order": "none", "notes_on_the_results": {"notes": ["Its formation energy is from bcc V (space group Im-3m) and fcc Pt (space group Fm-3m, ferromagnetic in BEEF-vdW, unlike the real metal)."]}}, {"method": "optB86b-vdW", "program": "VASP 6.6.1", "values": {"formation energy": -0.565}, "volume_above_measured_percent": 0.4, "magnetic_order": "none"}, {"method": "optB88-vdW", "program": "VASP 6.6.1", "values": {"formation energy": -0.558}, "volume_above_measured_percent": 2.4, "magnetic_order": "none"}, {"method": "PBE+D3", "program": "our DFT code", "values": {"formation energy": -0.561}, "volume_above_measured_percent": -1.2, "magnetic_order": "none", "vCPU_hours": 0.22, "longest_run": "Our DFT code, PBE+D3 relaxation (3 atoms, 4,608 k-points, 6 steps): 17 s on 16 vCPUs (AMD EPYC)"}, {"method": "rev-vdW-DF2", "program": "VASP 6.6.1", "values": {"formation energy": -0.563}, "volume_above_measured_percent": 0.6, "magnetic_order": "none"}, {"method": "revPBE+D3", "program": "our DFT code", "values": {"formation energy": -0.563}, "volume_above_measured_percent": -2.9, "magnetic_order": "none", "vCPU_hours": 0.2, "longest_run": "Our DFT code, revPBE+D3 relaxation (3 atoms, 5,488 k-points, 6 steps): 16 s on 16 vCPUs (Intel Xeon)"}, {"method": "rVV10", "program": "VASP 6.6.1", "values": {"formation energy": -0.511}, "volume_above_measured_percent": 5.2, "magnetic_order": "none"}, {"method": "vdW-DF-cx", "program": "VASP 6.6.1", "values": {"formation energy": -0.572}, "volume_above_measured_percent": -0.9, "magnetic_order": "none"}, {"method": "vdW-DF2", "program": "VASP 6.6.1", "values": {"formation energy": -0.487}, "volume_above_measured_percent": 11.4, "magnetic_order": "none, undecided"}, {"method": "vdW-DF3-opt2", "program": "VASP 6.6.1", "values": {"formation energy": -0.563}, "volume_above_measured_percent": 0.3, "magnetic_order": "none"}, {"method": "BEEF-vdW, with its ensemble's spread", "program": "VASP 6.6.1", "relaxed_again_from": "r²SCAN", "uncertainty_of_the_calculation": {"formation energy": 0.13}, "values": {"formation energy": -0.51}}], "meta-GGAs": [{"method": "LAK", "program": "VASP 6.6.1", "values": {"formation energy": -0.581}, "volume_above_measured_percent": 5.4, "magnetic_order": "antiferromagnetic", "notes_on_the_results": {"notes": ["Its formation energy is from bcc V (space group Im-3m, antiferromagnetic in LAK, unlike the real metal) and fcc Pt (space group Fm-3m, ferromagnetic in LAK, unlike the real metal)."]}}, {"method": "MS2", "program": "VASP 6.6.1", "notes": ["In our tests on magnetic metals, MS2's runs in VASP on one structure settled in states up to 0.17 eV per atom apart."], "values": {"formation energy": -0.626}, "volume_above_measured_percent": -0.7, "magnetic_order": "antiferromagnetic"}, {"method": "revTPSS", "program": "VASP 6.6.1", "notes": ["In our tests this functional took one or more elements, which it isn't run on, to energies that seem too low by over 0.1 eV per atom. A compound could do the same."], "values": {"formation energy": -0.564}, "volume_above_measured_percent": -1.4, "magnetic_order": "none"}, {"method": "r²SCAN", "program": "our DFT code", "values": {"formation energy": -0.615, "cohesive energy": 5.96}, "volume_above_measured_percent": 1.1, "magnetic_order": "antiferromagnetic", "vCPU_hours": 1.1, "longest_run": "Our DFT code, r²SCAN single point (6 atoms, 480 k-points, spin-polarised, light settings): 65 s on 4 vCPUs (Intel Xeon)"}, {"method": "r²SCAN", "program": "VASP 6.6.1", "values": {"formation energy": -0.619, "cohesive energy": 5.94}, "volume_above_measured_percent": 1.2, "magnetic_order": "antiferromagnetic"}, {"method": "r²SCAN", "program": "ABINIT 10.8.3", "values": {"formation energy": -0.614}, "volume_above_measured_percent": 1.8, "magnetic_order": "antiferromagnetic"}, {"method": "r²SCAN+D3", "program": "our DFT code", "values": {"formation energy": -0.615}, "volume_above_measured_percent": -0.5, "magnetic_order": "antiferromagnetic", "vCPU_hours": 0.56, "longest_run": "Our DFT code, r²SCAN+D3 relaxation (3 atoms, 960 k-points, spin-polarised, 6 steps): 26 s on 4 vCPUs (Intel Xeon)"}, {"method": "r²SCAN+D4", "program": "our DFT code", "values": {"formation energy": -0.617}, "volume_above_measured_percent": 0.3, "magnetic_order": "antiferromagnetic", "vCPU_hours": 0.61, "longest_run": "Our DFT code, r²SCAN+D4 single point (6 atoms, 480 k-points, spin-polarised, light settings): 46 s on 4 vCPUs (Intel Xeon)"}, {"method": "r²SCAN+rVV10", "program": "our DFT code", "values": {"formation energy": -0.613, "cohesive energy": 6.34}, "volume_above_measured_percent": 0.0, "magnetic_order": "antiferromagnetic", "vCPU_hours": 0.79, "longest_run": "Our DFT code, r²SCAN+rVV10 single point with band energies (6 atoms, 972 k-points, bands at 654 k-points, spin-polarised): 33 s on 16 vCPUs (AMD EPYC)"}, {"method": "SCAN", "program": "VASP 6.6.1", "values": {"formation energy": -0.729}, "volume_above_measured_percent": -1.2, "magnetic_order": "antiferromagnetic", "notes_on_the_results": {"notes": ["Its formation energy is from bcc V (space group Im-3m, ferromagnetic in SCAN, unlike the real metal) and fcc Pt (space group Fm-3m, ferromagnetic in SCAN, unlike the real metal)."]}}, {"method": "r²SCAN+rVV10, corrected for spin–orbit coupling", "program": "our DFT code", "structure_from": "r²SCAN+rVV10", "spin_orbit_shift_from": {"formation energy": "r²SCAN+rVV10+SOC in our DFT code", "cohesive energy": "r²SCAN+rVV10+SOC in our DFT code"}, "values": {"formation energy": -0.597, "cohesive energy": 5.95}, "vCPU_hours": 0.44, "longest_run": "Our DFT code, r²SCAN+rVV10+SOC single point with density of states (6 atoms, 6×6×6 k-mesh, 12×12×12 k-mesh for the density of states): 98 s on 16 vCPUs (Intel Xeon)"}, {"method": "r²SCAN, corrected for spin–orbit coupling", "program": "our DFT code", "structure_from": "r²SCAN", "spin_orbit_shift_from": {"formation energy": "r²SCAN+SOC in our DFT code", "cohesive energy": "r²SCAN+SOC in our DFT code"}, "values": {"formation energy": -0.598, "cohesive energy": 5.57}, "vCPU_hours": 0.34, "longest_run": "Our DFT code, r²SCAN+SOC single point with density of states (6 atoms, 6×6×6 k-mesh, 12×12×12 k-mesh for the density of states): 77 s on 16 vCPUs (AMD EPYC)"}], "hybrid functionals": [{"method": "HSE06", "program": "our DFT code", "values": {"formation energy": -0.723}, "volume_above_measured_percent": 1.7, "magnetic_order": "antiferromagnetic", "vCPU_hours": 11, "longest_run": "Our DFT code, HSE06 relaxation (6 atoms, 288 k-points, spin-polarised, 5 steps): 23 min on 16 vCPUs (Intel Xeon)", "notes_on_the_results": {"notes": ["Its formation energy is from bcc V (space group Im-3m, ferromagnetic in the lowest state that our search found in HSE06, unlike the real metal; the moments lower it by about 35 meV per atom) and fcc Pt (space group Fm-3m, ferromagnetic in the lowest state that our search found in HSE06, unlike the real metal; the moments lower it by about 40 meV per atom)."]}}, {"method": "HSE06+D3", "program": "our DFT code", "values": {"formation energy": -0.719}, "volume_above_measured_percent": -3.3, "magnetic_order": "antiferromagnetic", "vCPU_hours": 13, "longest_run": "Our DFT code, HSE06+D3 relaxation (6 atoms, 288 k-points, spin-polarised, 5 steps): 22 min on 16 vCPUs (Intel Xeon)", "notes_on_the_results": {"notes": ["Its formation energy is from bcc V (space group Im-3m, ferromagnetic in the lowest state that our search found in HSE06+D3, unlike the real metal; the moments lower it by about 35 meV per atom) and fcc Pt (space group Fm-3m, ferromagnetic in the lowest state that our search found in HSE06+D3, unlike the real metal; the moments lower it by about 40 meV per atom)."]}}, {"method": "HSEsol", "program": "our DFT code", "values": {"formation energy": -0.714}, "volume_above_measured_percent": -1.4, "magnetic_order": "antiferromagnetic", "vCPU_hours": 10, "longest_run": "Our DFT code, HSEsol relaxation (6 atoms, 288 k-points, spin-polarised, 5 steps): 17 min on 16 vCPUs (AMD EPYC)", "notes_on_the_results": {"notes": ["Its formation energy is from bcc V (space group Im-3m, ferromagnetic in the lowest state that our search found in HSEsol, unlike the real metal) and fcc Pt (space group Fm-3m, ferromagnetic in the lowest state that our search found in HSEsol, unlike the real metal)."]}}, {"method": "PBE0", "program": "our DFT code", "values": {"formation energy": -0.737}, "volume_above_measured_percent": 2.0, "magnetic_order": "antiferromagnetic", "vCPU_hours": 12, "longest_run": "Our DFT code, PBE0 relaxation (6 atoms, 288 k-points, spin-polarised, 5 steps): 16 min on 16 vCPUs (AMD EPYC)", "notes_on_the_results": {"notes": ["Its formation energy is from bcc V (space group Im-3m, ferromagnetic in the lowest state that our search found in PBE0, unlike the real metal) and fcc Pt (space group Fm-3m, ferromagnetic in the lowest state that our search found in PBE0, unlike the real metal)."]}}, {"method": "r²SCAN0", "program": "our DFT code", "values": {"formation energy": -0.841}, "volume_above_measured_percent": 2.2, "magnetic_order": "antiferromagnetic", "vCPU_hours": 16, "longest_run": "Our DFT code, r²SCAN0 relaxation (6 atoms, 288 k-points, spin-polarised, 5 steps): 35 min on 16 vCPUs (AMD EPYC)", "notes_on_the_results": {"notes": ["Its formation energy is from bcc V (space group Im-3m, ferromagnetic in the lowest state that our search found in r²SCAN0, unlike the real metal) and fcc Pt (space group Fm-3m, ferromagnetic in the lowest state that our search found in r²SCAN0, unlike the real metal)."]}}, {"method": "HSE06, corrected for spin–orbit coupling", "program": "our DFT code", "structure_from": "HSE06", "spin_orbit_shift_from": {"formation energy": "r²SCAN+SOC in our DFT code"}, "values": {"formation energy": -0.706}, "vCPU_hours": 0.41, "longest_run": "Our DFT code, r²SCAN+SOC single point with density of states (6 atoms, 6×6×6 k-mesh, 12×12×12 k-mesh for the density of states): 93 s on 16 vCPUs (AMD EPYC)", "notes_on_the_results": {"notes": ["Its formation energy is from bcc V (space group Im-3m, ferromagnetic in the lowest state that our search found in HSE06, unlike the real metal; the moments lower it by about 35 meV per atom) and fcc Pt (space group Fm-3m, ferromagnetic in the lowest state that our search found in HSE06, unlike the real metal; the moments lower it by about 40 meV per atom)."]}}], "the RPA": [{"method": "RPA", "program": "VASP 6.6.1", "structure_from": "r²SCAN", "magnetic_order_of_its_ground_state": "antiferromagnetic", "uncertainty_of_the_calculation": {"formation energy": 0.04}, "notes": ["In our two tests on magnetic alloys the RPA was no surer than r²SCAN.", "The RPA's orbitals, r²SCAN's and not PBEsol's, were chosen here partly because they matched measured energies and volumes slightly better, in tests that may have included this crystal."], "values": {"formation energy": -0.58}}]}, "without_a_value": [{"methods": ["PBE+U in our DFT code"], "why": "Our set-up doesn't run it: PBE+U's Hubbard U and elements' energies were fitted to oxides, and don't hold in an alloy."}, {"methods": ["AFQMC on cohesion, on r²SCAN in our DFT code"], "why": "Our set-up doesn't run it: As it's set up here, AFQMC walks closed shells at one k-point, so it takes only an insulator without moments, and this crystal isn't one."}, {"methods": ["diffusion Monte Carlo on cohesion, on r²SCAN in our DFT code"], "why": "Our set-up doesn't run it: As it's set up here, diffusion Monte Carlo takes only an insulator without moments, and this crystal isn't one."}]}